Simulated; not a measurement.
{"formula": "CeHf7O16", "space_group": "P1", "property": "surface energy and band edges", "of": {"face": "(1 0 0)", "terminations": ["half a plane of O, with O at 0.38 Å and 2 O at 0.58 Å beneath it as cut", "half a plane of O, with 2 O at 0.78 Å beneath it as cut"]}, "method": {"name": "r²SCAN on a slab", "program": "dft"}, "notes": ["The cut leaves half of one plane on each side, and a face that ends in a whole plane can have very different values.", "The cut breaks 14.1 Hf–O (2.06 to 2.20 Å) and 2.2 Ce–O (2.40 Å) bonds per nm², for the two new faces together.", "The slab's two sides differ, so its energy and stress are their means, and any pair of numbers is in the order of the terminations.", "The slab is bare and stoichiometric. A learned potential (PET-OMat) chose its cut.", "The values leave out spin–orbit coupling.", "The remaining notes are on the crystal's structure and ground state.", "The gap in r²SCAN is typically 20 to 30% too narrow, by our tests.", "With spin–orbit coupling a gap in r²SCAN is usually too narrow, so it needn't be nearer the real one than the gap without."], "caution": "Some of these results are doubtful; see the notes after them.", "values": {"mean_surface_energy_J_per_m2": null, "ionisation_energy_eV": null, "electron_affinity_eV": null}, "structure": {"cell": {"a": 7.175, "b": 7.263, "c": 7.323, "alpha": 60.39, "beta": 60.82, "gamma": 89.68}, "sites": [["Ce", "1a", 0.0023, 0.0022, -0.0019], ["Hf", "1a", 0.0262, 0.5426, 0.9484], ["Hf", "1a", 0.0468, 0.026, 0.4463], ["Hf", "1a", 0.4942, 0.0048, 0.5104], ["Hf", "1a", 0.5095, 0.4938, 0.0093], ["Hf", "1a", 0.522, 0.0413, 0.9453], ["Hf", "1a", 0.5367, 0.5188, 0.4494], ["Hf", "1a", 0.9918, 0.5157, 0.5098], ["O", "1a", 0.0025, 0.3403, 0.8346], ["O", "1a", 0.1247, 0.8931, 0.7357], ["O", "1a", 0.1734, 0.8742, 0.2228], ["O", "1a", 0.1776, 0.3576, 0.1166], ["O", "1a", 0.3072, 0.4824, 0.3537], ["O", "1a", 0.3712, 0.6757, 0.6178], ["O", "1a", 0.4018, 0.1703, 0.697], ["O", "1a", 0.4065, 0.116, 0.2439], ["O", "1a", 0.4896, 0.8112, 0.8515], ["O", "1a", 0.6162, 0.3974, 0.7494], ["O", "1a", 0.6561, 0.8439, 0.1289], ["O", "1a", 0.6726, 0.3887, 0.2016], ["O", "1a", 0.8153, 0.0088, 0.3499], ["O", "1a", 0.8731, 0.1701, 0.6353], ["O", "1a", 0.8761, 0.6771, 0.7083], ["O", "1a", 0.8963, 0.6036, 0.2544]], "relaxed_in": "r²SCAN", "starting_structure": "an ordered model of a disordered alloy, made by putting other elements into a structure from the Materials Project or the Crystallography Open Database and relaxing it with the learned potential PET-OMat", "slab": {"atoms": 144, "thickness_A": 17.9, "surface_cell": {"a": 7.32, "b": 12.63, "gamma": 89.3}}}, "ground_state": {"method": "r²SCAN", "program": "dft", "energy_above_hull_meV_per_atom": 44, "magnetic_order": "none"}, "notes_on_the_results": {"notes": ["As cut, the slab has an electric field inside, from a polar cut or from charge that passes between its sides, and it wasn't relaxed. Another termination of this face needn't have one. Such a field tilts a slab's levels, and makes its energy depend on its thickness. So its figures are unreliable, and none is given as a value.", "The remaining notes are on the crystal's structure and ground state.", "The ground state's band edges weren't searched for again with spin–orbit coupling, so its gap with that may be too wide."], "on_the_method": {"known_error": "None applies, since it gives no value."}}, "run_times": {"this_property": ["The learned potential PET-OMat, first guess at the structure, which DFT may not use (24 atoms): 14 s on 4 vCPUs (AMD EPYC).", "The learned potential PET-OMat, screening and relaxations of candidate slabs, 4 runs (at most 128 atoms): from 2.9 min (1 face) to 6.3 min (13 faces) on 16 vCPUs (AMD EPYC), summing to 16 min.", "r²SCAN single point, 29 runs: from 44 s (48 atoms, 24 k-points) to 74 min (144 atoms, 6 k-points, cell with vacuum) on 16 vCPUs, summing to 11 h.", "r²SCAN single point, 4 runs (24 atoms): from 42 s (36 k-points) to 70 s (45 k-points) on 4 vCPUs (AMD EPYC), summing to 4.0 min.", "r²SCAN single point, 8 runs (144 atoms, cell with vacuum): from 74 min (6 k-points) to 2.4 h (40 k-points) on 32 vCPUs, summing to 15 h.", "r²SCAN single point, with its SCF unconverged, 2 runs (144 atoms, 6 k-points, cell with vacuum): 46 to 58 min each on 16 vCPUs (AMD EPYC).", "r²SCAN relaxation in a fixed cell, 4 runs (6 k-points, cell with vacuum): from 28 min (96 atoms, 8 steps) to 2.3 h (144 atoms, 9 steps) on 16 vCPUs (AMD EPYC), summing to 4.9 h.", "r²SCAN single point with band energies, 2 runs (144 atoms, bands at 17 k-points, cell with vacuum): 43 min (6 k-points) and 1.7 h (12 k-points) on 16 vCPUs (AMD EPYC).", "r²SCAN single point with band energies, 2 runs (24 atoms, bands at 1 k-point): 43 s (3×3×3 k-mesh) and 64 s (36 k-points) on 4 vCPUs (AMD EPYC).", "HSE06 single point with band energies (24 atoms, 36 k-points, bands at 1 k-point): 4.9 min on 16 vCPUs (Intel Xeon).", "HSE06 single point (96 atoms, 2 k-points, cell with vacuum): 80 min on 16 vCPUs (AMD EPYC).", "HSE06 single point (96 atoms, 6 k-points, cell with vacuum): 3.6 h on 32 vCPUs (AMD EPYC).", "Together these used 944 vCPU-hours.", "These runs were for 9 cuts of its faces together."]}}